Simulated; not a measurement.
{"formula": "CoPd2Au", "space_group": "P4/mmm", "property": "Bader charges", "method": {"name": "r²SCAN, with Bader's analysis of the density", "program": "our DFT code", "known_error": "In our tests on over 100 crystals, our DFT code's and VASP's mean charges of an element differed by 0.01 e in the median, and by about 0.3 e at most, in perchlorates, where our DFT code's match a calculation with all the electrons."}, "notes": ["A Bader charge is not an oxidation state: in a salt it's usually smaller, and in an alloy it also counts how the atoms share the space.", "Our own script averages the atoms' charges, and gives any maximum of the density on a bond between two like atoms of a non-metal or metalloid to those atoms.", "Electrons between the atoms, as in an electride, count as an atom's unless the density has a maximum there.", "The values leave out spin–orbit coupling.", "The remaining notes are on the crystal's structure and ground state.", "r²SCAN puts the magnetic metals Cr, Fe and Co too low in energy beside many of their compounds, so one that has been made can seem unstable, most of all where that element is among its competing phases.", "r²SCAN can give a metal moments that are too large, or that the real one lacks, and can choose the wrong order."], "caution": "The crystal's structure or ground state is in some doubt; see the notes after the results.", "structure": {"cell": {"a": 2.758, "c": 7.742}, "sites": [["Co", "1a", 0, 0, 0], ["Pd", "2h", 0.5, 0.5, 0.2245], ["Au", "1b", 0, 0, 0.5]], "relaxed_in": "r²SCAN", "starting_structure": "a calculated one from the Alexandria database"}, "values": {"mean_charges_e": {"Co": 0.5, "Pd": -0.19, "Au": -0.12}, "mean_basin_volumes_Å3": {"Co": 10.8, "Pd": 15.4, "Au": 17.2}}, "ground_state": {"method": "r²SCAN", "program": "our DFT code", "energy_above_hull_meV_per_atom": 33, "magnetic_order": "ferromagnetic", "kind_of_order_is_decided_in_this_method": false}, "notes_on_the_results": {"notes": ["The remaining notes are on the crystal's structure and ground state.", "The magnetic order is undecided, since the lowest states are too close to rank with confidence."]}, "run_times": {"this_property": ["Our DFT code, r²SCAN single point with Bader charges (4 atoms, 3,468 k-points, spin-polarised): 2.2 min on 4 vCPUs (Intel Xeon)."]}}